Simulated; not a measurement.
{"material": "amorphous Nb₂O₅", "defect": "interstitial Ni", "method": "These results are calculated by density functional theory, in the hybrid HSE06 unless a key names another functional. The film is modelled by 6 periodic cells, with no surface, which were chosen from 8 for a low energy and a wide gap. First the learned potential PET-MAD-S 1.6 quenched them from the melt at about 60 K/ps, with springs to keep hot anions from pairing. r²SCAN then aged each by keeping whichever of over 100 local disturbances lowered it, and r²SCAN+rVV10 relaxed it to zero stress. Plain r²SCAN then relaxed its atoms once more. Each site is a random hollow of a cell. The film only relaxes about the defect, and isn't melted or annealed with it, so an impurity that was there during growth may be bonded otherwise. The search can move the defect by a bond or more, and to another place at each charge. Our plane-wave PAW DFT code relaxed each charge at fixed volume and spin, first in r²SCAN (500 eV) from distorted starts and from the neighbouring charges' structures, and then in HSE06 (450 eV) from the best of those, and at some sites also from the bond that two holes make in the cell with nothing added, at Γ. Spin–orbit coupling and zero-point motion are left out. Charged cells have Kumagai and Oba's correction, and vertical levels that of Gake et al., both in our own code, with the film's dielectric constants from perturbation theory in r²SCAN, at Γ in one to three of its cells. A carrier that is trapped away from the defect gets a point charge of its own, even in a neutral cell. Where such a neutral has one pair and no spin, the defect's point charge is shifted by the dipole of the ions' moves. With a distant carrier the correction is rough, and can be off by more than the error stated below.", "known_error": "In our tests, mostly on vacancies, H and main-group guests in oxides and nitrides, a site's thermodynamic level in HSE06 moved by 0.05 eV in VASP at the same structures (root mean square), by 0.2 in a cell four times as large, and by 0.2 with 60% more starts, which moved a mean of six sites by 0.1. Most hardly moved, and a few by 1 eV or more. Those starts moved HSE06's vertical levels by 0.4 eV, and formation energies in both HSE06 and r²SCAN by 0.2, apart from two sites in Si₃N₄. Where we compared them, HSE06's gaps of such cells lay from about 1.5 eV under measured ones (SiO₂ and AlN) to about 1 over (Nb₂O₅), so whether a level near an edge is in a real film's gap isn't settled.", "check_against_measurements": "In HSE06, eleven vertical levels in amorphous oxides were 0.9 eV from measured absorption, photoemission and detrapping energies (root mean square), which misses our bar of 0.6, though an absorption also has the attraction that these leave out. The error in a change was 1.2 eV, against 2.1 for predicting none. HSE06's thermodynamic levels in two silicate glasses failed against redox potentials in melts: under 80% of pairs were in order, and changes were worse than predicting none. A melt compensates each charge and these cells don't, and the errors follow the defect's charge, by about 1 eV for each unit.", "warnings": ["Some of these results are doubtful; see the notes after them."], "definitions": "A level is the Fermi level at which two relaxed charges are equal in energy, whatever barrier lies between them. A vertical level keeps the atoms of its first charge, and has no attraction between electron and hole. Each method's edges are its own highest filled and lowest empty levels of the same cell with nothing added. They can be tail states, and they and the film's own traps can lie on the miscoordinated atoms that a fast quench leaves. U is the level at which a charge gains an electron less that at which it loses one. It is given only at sites where every carrier is on or beside the defect, and the spin on the Ni changes in both steps with no bond between anions made or broken, so its mean needn't be the difference of the mean levels. A carrier counts as spread if under about half of it lies in a sphere of 15 atoms' volume. So small a cell can't hold a shallow, hydrogen-like state. A state with no unpaired electron is spin-restricted. Some vertical levels' final states were also tried with two unpaired electrons, of parallel or opposed spins, and the lowest that is on or beside the defect counts. Each method has its own state of each charge, which is the lowest that it found before any correction, except that one with a spread carrier has to be 0.7 eV lower to count, and one with a carrier trapped elsewhere 0.5 eV. Charges that weren't tried can be lower, as the film itself can trap further carriers. A bond is any contact within 0.45 Å of the covalent radii's sum that no third atom bridges at over 80°. But two cations, or two anions, that have two N or O neighbours in common count as bonded only if they share a filled orbital near the gap. Formation energies have the Fermi level at the method's own valence edge, and exchange atoms with fcc Ni. They leave out what the glass itself gained, where undoing the defect shows a gain. If the Ni held all the change, its formal valence would be the charge. An atom's spin or share is that in its Voronoi cell. Where a state lists contacts between the film's cations, two that have an N or O neighbour in common appear only if they share a filled orbital near the gap. A real bond can be missing from that list.", "charges_tried": ["+4", "+3", "+2", "+1", "0"], "site": "5 of 6", "place_angstrom": [10.33, 7.81, 7.43], "the_host_cells_atoms_by_number_of_bonds_in_r2scan": {"Nb": {"4": 1, "5": 11, "6": 17, "7": 1}, "O": {"1": 2, "2": 53, "3": 20}}, "structure_before_relaxing_made_from_the_r2scan_host": {"lattice_angstrom": [[11.765, 0.346, 0.463], [0.338, 11.772, 0.193], [0.458, 0.195, 11.737]], "positions_angstrom": {"Nb1": [0.79, 10.2, 6.24], "Nb2": [12.47, 1.19, 11.89], "Nb3": [1.49, 6.69, 4.78], "Nb4": [5.29, 5.58, -1.07], "Nb5": [4.36, 4.09, 1.73], "Nb6": [7.55, 4.98, 6.65], "Nb7": [2.2, 2.2, 2.09], "Nb8": [11.24, 4.15, 4.34], "Nb9": [8.35, 6.76, 0.3], "Nb10": [4.8, 3.25, 8.21], "Nb11": [9.08, 1.04, 11.5], "Nb12": [4.01, 11.77, 6.88], "Nb13": [5.08, 6.5, 4.51], "Nb14": [8.34, 4.84, 3.07], "Nb15": [8.82, 11.55, 6.56], "Nb16": [6.08, 11.18, 3.95], "Nb17": [5.52, 1.91, 11.16], "Nb18": [8.27, 1.8, 3.25], "Nb19": [3.33, 7.57, 1.54], "Nb20": [2.2, 5.88, 8.24], "Nb21": [0.61, 7.03, 11.44], "Nb22": [7.99, 2.19, 8.16], "Nb23": [2.38, 4.13, 10.76], "Nb24": [0.87, 10.51, 2.73], "Nb25": [4.65, 8.54, 8.69], "Nb26": [7.08, 8.17, 2.81], "Nb27": [10.36, 7.91, 3.52], "Nb28": [7.58, 8.54, 6.24], "Nb29": [1.49, 10.06, 9.87], "Nb30": [3.66, 10.77, 0.98], "O31": [5.0, 7.68, 2.79], "O32": [10.03, 5.67, 3.71], "O33": [2.4, 11.08, 11.59], "O34": [6.15, 8.44, 7.46], "O35": [8.79, 1.87, 9.79], "O36": [7.27, 10.56, 5.39], "O37": [6.18, 8.22, 4.78], "O38": [1.01, 4.97, 4.19], "O39": [5.41, 7.64, 10.11], "O40": [1.24, 6.86, 9.46], "O41": [8.56, 4.01, 7.96], "O42": [12.62, 10.05, 8.58], "O43": [7.14, 1.39, 11.82], "O44": [10.91, 3.61, 5.91], "O45": [2.01, 7.26, 0.27], "O46": [4.13, 2.13, 1.07], "O47": [5.83, 4.9, 9.09], "O48": [11.71, 11.99, 1.97], "O49": [2.35, 9.48, 2.19], "O50": [8.15, 4.3, 5.12], "O51": [5.01, 11.99, 11.35], "O52": [-0.39, 7.15, 4.54], "O53": [7.17, 3.37, 2.74], "O54": [10.77, 10.81, 6.53], "O55": [2.12, 0.3, 1.94], "O56": [8.61, 5.14, 1.19], "O57": [8.76, 0.69, 4.69], "O58": [9.37, 1.28, 7.24], "O59": [3.56, 5.47, 10.35], "O60": [3.63, 4.52, 7.63], "O61": [12.64, 12.24, 10.32], "O62": [10.8, 1.99, 11.67], "O63": [3.57, 7.28, 7.94], "O64": [3.97, 2.9, 10.03], "O65": [6.37, 3.26, 7.07], "O66": [7.06, 0.58, 7.3], "O67": [2.55, 4.09, 1.18], "O68": [3.44, 6.8, 5.23], "O69": [3.22, 9.37, 9.68], "O70": [2.2, 11.53, 6.79], "O71": [5.84, 5.68, 6.0], "O72": [1.29, 6.07, 6.66], "O73": [4.59, 11.41, 5.15], "O74": [4.83, 11.02, 2.43], "O75": [0.92, 5.17, 11.52], "O76": [8.89, 7.62, 2.11], "O77": [12.29, 9.37, 11.46], "O78": [0.57, 2.5, 2.91], "O79": [7.6, 6.19, 10.76], "O80": [6.26, 2.19, 9.37], "O81": [4.62, 9.24, 12.29], "O82": [9.64, 3.17, 3.31], "O83": [1.54, 4.19, 9.13], "O84": [4.03, 1.69, 7.37], "O85": [4.74, 5.02, 3.33], "O86": [11.38, 7.35, 1.97], "O87": [6.39, 1.06, 3.55], "O88": [2.25, 7.05, 3.0], "O89": [1.86, 2.34, 11.74], "O90": [3.43, 2.86, 3.23], "O91": [4.37, 5.96, 0.87], "O92": [8.67, 0.84, 1.8], "O93": [1.03, 11.16, 4.41], "O94": [6.87, 7.86, 0.9], "O95": [7.15, 10.0, 2.79], "O96": [8.67, 8.35, 4.41], "O97": [5.46, 3.9, 0.05], "O98": [7.09, 6.17, 3.48], "O99": [10.44, 7.38, 11.3], "O100": [9.7, 11.16, 11.33], "O101": [4.34, -1.3, 7.75], "O102": [11.19, 9.64, 3.36], "O103": [1.41, 8.65, 5.49], "O104": [8.65, 9.69, 7.24], "O105": [8.22, 6.78, 6.69], "Ni106": [10.33, 7.81, 7.43]}}, "gap_in_hse06_ev": 4.34, "gap_in_r2scan_ev": 3.25, "levels": [{"charges": "+4/+3", "above_valence_edge_in_hse06_ev": 1.91, "below_conduction_edge_in_hse06_ev": 2.43, "above_valence_edge_in_r2scan_ev": 0.72, "notes_on_hse06": ["Here a carrier lies mainly on the film's atoms beyond the defect's first neighbours at charge +4, in a trap that the film has anyway or that the defect made."]}, {"charges": "+3/+2", "above_valence_edge_in_hse06_ev": 1.3, "below_conduction_edge_in_hse06_ev": 3.04, "above_valence_edge_in_r2scan_ev": 1.02}, {"charges": "+2/+1", "above_valence_edge_in_hse06_ev": 3.32, "below_conduction_edge_in_hse06_ev": 1.02, "above_valence_edge_in_r2scan_ev": 2.39}, {"charges": "+1/0", "above_valence_edge_in_hse06_ev": 3.99, "below_conduction_edge_in_hse06_ev": 0.34, "above_valence_edge_in_r2scan_ev": 3.13, "notes_on_hse06": ["Here a carrier lies mainly on the film's atoms beyond the defect's first neighbours at charge 0, in a trap that the film has anyway or that the defect made."]}, {"charges": "+4/+2", "above_valence_edge_in_hse06_ev": 1.6, "below_conduction_edge_in_hse06_ev": 2.73, "above_valence_edge_in_r2scan_ev": 0.87, "notes_on_hse06": ["Here a carrier lies mainly on the film's atoms beyond the defect's first neighbours at charge +4, in a trap that the film has anyway or that the defect made."]}], "vertical_levels": [{"from_charge": "+3", "to_charge": "+2", "above_valence_edge_in_hse06_ev": 2.71, "below_conduction_edge_in_hse06_ev": 1.63}, {"from_charge": "+2", "to_charge": "+3", "above_valence_edge_in_hse06_ev": -0.23, "below_conduction_edge_in_hse06_ev": 4.56, "notes_on_hse06": ["Here it lies within the valence band."]}, {"from_charge": "+1", "to_charge": "+2", "above_valence_edge_in_hse06_ev": 1.92, "below_conduction_edge_in_hse06_ev": 2.42}], "u_by_charge_in_hse06_ev": {"+2": 2.02}, "states_in_hse06": [{"charge": "+4", "unpaired_electrons": 2, "carriers": "some trapped elsewhere in the film", "lowest_of_the_charges_tried_at_fermi_levels": "below 1.60 eV", "formation_energy_in_r2scan_ev": -5.46, "correction_included_in_hse06_ev": 1.02, "bonds_of_the_added_Ni": "O at 1.93, O at 1.96, O at 1.97, O at 2.08 Å", "new_bonds_between_anions": ["O45–O91 at 1.44 Å"], "atoms_with_most_spin": [{"atom": "Ni106", "spin": 1.75}], "trapped_pairs": [{"what": "two holes, in a new bond", "mainly_on": [{"atom": "O45", "from_the_added_atom_angstrom": 6.7, "bonds": "O at 1.44, Nb at 2.09, Nb at 2.14 Å"}, {"atom": "O91", "from_the_added_atom_angstrom": 7.1, "bonds": "O at 1.44, Nb at 1.90 Å"}]}], "other_minima": [{"uncorrected_energy_over_this_in_hse06_ev": 1.26, "unpaired_electrons": 2}, {"uncorrected_energy_over_this_in_hse06_ev": 1.51, "unpaired_electrons": 4}, {"uncorrected_energy_over_this_in_hse06_ev": 1.67, "unpaired_electrons": 2, "carriers": "on or beside the defect"}], "unpaired_electrons_tried_in_either_method": [0, 2, 4], "starts": {"HSE06": 4, "r²SCAN": 29}, "largest_force_ev_per_angstrom": 0.036, "relaxed_positions_of_atoms_that_moved_over_0.15_angstrom": {"Nb2": [12.39, 1.38, 11.97], "Nb3": [1.41, 6.66, 5.0], "Nb4": [5.29, 5.75, -1.24], "Nb5": [5.13, 3.67, 1.92], "Nb7": [2.38, 2.22, 2.08], "Nb9": [8.27, 6.62, 0.26], "Nb10": [4.97, 3.2, 8.26], "Nb11": [9.34, 0.91, 11.21], "Nb12": [3.89, 11.87, 6.87], "Nb13": [5.03, 6.29, 4.51], "Nb14": [8.46, 5.0, 3.05], "Nb15": [8.75, 11.52, 6.31], "Nb16": [5.96, 11.22, 3.87], "Nb17": [5.88, 1.44, 10.89], "Nb18": [8.22, 1.8, 3.03], "Nb19": [3.18, 7.84, 1.97], "Nb20": [2.33, 5.61, 8.31], "Nb21": [0.58, 6.98, 11.25], "Nb22": [8.18, 2.16, 7.95], "Nb23": [2.65, 4.15, 10.98], "Nb24": [0.7, 10.61, 2.51], "Nb25": [4.27, 8.69, 8.84], "Nb26": [7.28, 8.1, 2.97], "Nb27": [10.55, 7.78, 3.35], "Nb28": [7.13, 8.61, 6.36], "Nb29": [1.06, 10.25, 9.86], "Nb30": [3.51, 10.76, 1.02], "O31": [4.79, 7.55, 2.85], "O33": [1.99, 11.03, 12.12], "O34": [5.84, 8.57, 7.57], "O35": [9.09, 1.75, 9.56], "O36": [7.08, 10.47, 5.37], "O37": [6.19, 8.02, 4.77], "O38": [0.83, 5.06, 4.36], "O39": [5.23, 7.78, 10.12], "O40": [1.22, 6.6, 9.53], "O41": [8.76, 3.95, 7.78], "O42": [12.27, 10.38, 8.61], "O43": [7.43, 0.42, 11.12], "O44": [10.94, 3.4, 5.88], "O46": [5.69, 2.27, 0.61], "O47": [6.08, 4.89, 9.09], "O48": [11.57, 12.4, 2.16], "O49": [2.37, 9.62, 2.4], "O50": [8.19, 4.49, 5.1], "O51": [4.78, 12.01, 11.41], "O52": [-0.48, 7.31, 4.68], "O54": [10.67, 10.49, 6.26], "O55": [2.17, 0.42, 2.04], "O56": [8.44, 4.98, 1.13], "O57": [8.72, 0.6, 4.4], "O58": [9.45, 1.11, 6.99], "O59": [3.77, 5.47, 10.24], "O60": [3.83, 4.52, 7.66], "O61": [13.12, 12.47, 10.43], "O62": [10.8, 2.19, 11.57], "O63": [3.38, 7.34, 8.09], "O64": [4.4, 2.81, 10.05], "O65": [6.54, 3.26, 7.06], "O66": [7.11, 0.64, 7.02], "O67": [3.29, 3.59, 0.97], "O68": [3.39, 6.59, 5.23], "O69": [2.81, 9.57, 9.71], "O70": [2.09, 11.64, 6.63], "O72": [1.33, 5.89, 6.83], "O75": [1.31, 5.13, 11.69], "O76": [8.96, 7.2, 2.27], "O77": [12.29, 9.17, 11.48], "O78": [0.93, 2.73, 3.06], "O79": [7.64, 6.48, 10.56], "O80": [6.55, 2.02, 9.19], "O83": [1.83, 4.01, 9.3], "O85": [4.68, 4.87, 3.3], "O86": [11.48, 7.11, 1.97], "O87": [6.42, 1.02, 3.38], "O88": [1.93, 7.28, 3.28], "O89": [1.9, 2.37, 11.89], "O90": [4.04, 2.36, 2.91], "O91": [2.98, 6.38, 0.78], "O92": [8.49, 1.07, 1.44], "O93": [0.85, 11.03, 4.27], "O94": [7.01, 7.79, 1.09], "O95": [7.0, 9.88, 2.86], "O96": [8.83, 8.39, 4.35], "O97": [5.42, 4.96, 0.5], "O99": [10.44, 7.18, 11.39], "O100": [10.86, 11.36, 11.2], "O101": [4.06, -1.22, 7.78], "O102": [11.18, 9.58, 3.03], "O103": [1.44, 8.68, 5.83], "O104": [8.58, 9.63, 7.11], "O105": [8.03, 6.92, 6.72], "Ni106": [9.94, 8.67, 6.08]}}, {"charge": "+3", "unpaired_electrons": 1, "carriers": "on or beside the defect", "formation_energy_in_r2scan_ev": -4.74, "correction_included_in_hse06_ev": 0.76, "bonds_of_the_added_Ni": "O at 1.75, O at 1.83, O at 1.83, O at 1.87 Å", "atoms_with_most_spin": [{"atom": "Ni106", "spin": 0.91}], "other_minima": [{"uncorrected_energy_over_this_in_hse06_ev": 0.37, "unpaired_electrons": 3}, {"uncorrected_energy_over_this_in_hse06_ev": 0.62, "unpaired_electrons": 1}, {"uncorrected_energy_over_this_in_hse06_ev": 0.87, "unpaired_electrons": 3}, {"uncorrected_energy_over_this_in_hse06_ev": 1.33, "unpaired_electrons": 1, "carriers": "some trapped elsewhere in the film"}, {"uncorrected_energy_over_this_in_hse06_ev": 1.77, "unpaired_electrons": 3, "carriers": "some trapped elsewhere in the film"}], "unpaired_electrons_tried_in_either_method": [1, 3], "starts": {"HSE06": 6, "r²SCAN": 24}, "largest_force_ev_per_angstrom": 0.014, "relaxed_positions_of_atoms_that_moved_over_0.15_angstrom": {"Nb1": [1.01, 10.23, 6.21], "Nb6": [7.49, 4.95, 6.87], "Nb13": [5.08, 6.32, 4.54], "Nb14": [8.36, 4.87, 3.27], "Nb21": [0.6, 6.98, 11.18], "Nb24": [0.74, 10.49, 2.61], "Nb25": [4.54, 8.58, 8.81], "Nb26": [6.77, 8.07, 2.6], "Nb27": [10.41, 7.78, 3.28], "Nb28": [7.32, 8.51, 6.35], "O34": [6.13, 8.84, 7.69], "O37": [6.19, 8.03, 4.93], "O38": [0.95, 5.13, 4.2], "O42": [12.9, 10.23, 8.54], "O44": [11.07, 3.61, 6.0], "O50": [8.24, 4.61, 5.3], "O52": [-0.34, 7.49, 4.62], "O53": [7.23, 3.39, 3.03], "O54": [10.91, 10.46, 6.49], "O56": [8.64, 5.16, 1.37], "O58": [9.41, 1.06, 7.36], "O68": [3.43, 6.64, 5.21], "O69": [3.22, 9.29, 9.9], "O70": [2.17, 11.79, 6.5], "O71": [5.79, 5.46, 5.97], "O76": [8.81, 7.69, 2.25], "O77": [12.22, 9.35, 11.32], "O82": [9.65, 3.22, 3.53], "O92": [8.67, 0.98, 1.88], "O93": [0.89, 11.05, 4.3], "O95": [7.1, 9.83, 2.92], "O96": [8.99, 8.21, 4.96], "O100": [9.66, 11.2, 11.52], "O101": [3.93, -1.29, 7.77], "O102": [11.11, 9.58, 3.15], "O103": [1.75, 8.74, 5.58], "O104": [8.87, 9.53, 7.13], "O105": [7.84, 6.8, 7.08], "Ni106": [10.19, 8.83, 6.07]}}, {"charge": "+2", "unpaired_electrons": 2, "carriers": "on or beside the defect", "lowest_of_the_charges_tried_at_fermi_levels": "above 1.60 eV and below 3.32 eV", "formation_energy_in_r2scan_ev": -3.72, "correction_included_in_hse06_ev": 0.48, "bonds_of_the_added_Ni": "O at 1.94, O at 1.96, O at 1.97, O at 2.00 Å", "atoms_with_most_spin": [{"atom": "Ni106", "spin": 1.73}], "unpaired_electrons_tried_in_either_method": [0, 2], "starts": {"HSE06": 1, "r²SCAN": 16}, "largest_force_ev_per_angstrom": 0.028, "relaxed_positions_of_atoms_that_moved_over_0.15_angstrom": {"Nb1": [0.95, 10.24, 6.19], "Nb26": [6.85, 8.1, 2.64], "Nb28": [7.38, 8.57, 6.28], "O34": [6.09, 8.65, 7.56], "O37": [6.23, 8.08, 4.81], "O42": [12.82, 10.18, 8.54], "O50": [8.24, 4.52, 5.23], "O52": [-0.32, 7.27, 4.64], "O53": [7.24, 3.37, 2.93], "O54": [10.87, 10.54, 6.46], "O58": [9.38, 1.09, 7.38], "O69": [3.2, 9.29, 9.84], "O70": [2.2, 11.72, 6.6], "O95": [7.12, 9.88, 2.89], "O96": [8.98, 8.35, 4.74], "O101": [4.06, -1.29, 7.79], "O103": [1.61, 8.71, 5.55], "O105": [8.04, 6.83, 6.89], "Ni106": [10.24, 8.72, 6.21]}}, {"charge": "+1", "unpaired_electrons": 1, "carriers": "on or beside the defect", "lowest_of_the_charges_tried_at_fermi_levels": "above 3.32 eV and below 3.99 eV", "formation_energy_in_r2scan_ev": -1.34, "correction_included_in_hse06_ev": 0.2, "bonds_of_the_added_Ni": "O at 1.96, O at 2.00, O at 2.01 Å", "atoms_with_most_spin": [{"atom": "Ni106", "spin": 0.96}], "other_minima": [{"uncorrected_energy_over_this_in_hse06_ev": 0.52, "unpaired_electrons": 3, "carriers": "some trapped elsewhere in the film"}], "unpaired_electrons_tried_in_either_method": [1, 3], "starts": {"HSE06": 3, "r²SCAN": 17}, "largest_force_ev_per_angstrom": 0.021, "relaxed_positions_of_atoms_that_moved_over_0.15_angstrom": {"O42": [12.8, 10.13, 8.54], "O52": [-0.44, 7.25, 4.67], "O70": [2.22, 11.65, 6.64], "Ni106": [10.32, 8.75, 6.35]}}, {"charge": "0", "unpaired_electrons": 2, "carriers": "some trapped elsewhere in the film", "lowest_of_the_charges_tried_at_fermi_levels": "above 3.99 eV", "formation_energy_in_r2scan_ev": 1.79, "correction_included_in_hse06_ev": 0.01, "bonds_of_the_added_Ni": "O at 1.93, O at 1.99, O at 2.01 Å", "atoms_with_most_spin": [{"atom": "Ni106", "spin": 0.96}, {"atom": "Nb27", "spin": 0.57, "from_the_added_atom_angstrom": 3.1, "bonds": "O at 1.93, O at 1.97, O at 1.98, O at 2.03, O at 2.09, O at 2.20 Å"}], "other_minima": [{"uncorrected_energy_over_this_in_hse06_ev": 0.52, "unpaired_electrons": 0, "carriers": "on or beside the defect"}], "unpaired_electrons_tried_in_either_method": [0, 2], "starts": {"HSE06": 2, "r²SCAN": 13}, "largest_force_ev_per_angstrom": 0.037, "relaxed_positions_of_atoms_that_moved_over_0.15_angstrom": {"O42": [12.77, 10.15, 8.54], "O52": [-0.46, 7.28, 4.75], "O58": [9.36, 1.16, 7.34], "O70": [2.22, 11.65, 6.67], "O96": [8.54, 8.21, 4.41], "O103": [1.55, 8.72, 5.5], "Ni106": [10.28, 8.75, 6.41]}}], "notes_on_the_results": {"warnings": ["A later check found that this learned potential's quench tends to leave Nb₂O₅ too open. We haven't tested how that affects the defects."]}}